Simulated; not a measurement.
{"formula": "BiSbTe3", "space_group": "P2/m", "property": "a calculation that gave no result", "of": {"calculation": "a search for hops in a learned potential", "settings": {"ion": "Te", "by": "interstitial"}}, "method": {"name": "a search for hops in a learned potential, for the crystal as relaxed in r²SCAN+rVV10", "program": "UPET 0.3.1, and the DFT code"}, "notes": ["The remaining notes are on the crystal's structure and ground state.", "The ground state's two gaps alone don't show whether spin–orbit coupling has inverted the bands.", "Without spin–orbit coupling, the gap in r²SCAN+rVV10 of a compound of Pb, Bi or Po can be far wider than the real one, as it is in PbTe and Bi₂Te₃.", "With spin–orbit coupling a gap in r²SCAN+rVV10 is usually too narrow, unless the bands are inverted, so it needn't be nearer the real one than the gap without."], "structure": {"cell": {"a": 7.521, "b": 4.338, "c": 10.715, "beta": 103.49}, "sites": [["Bi", "2m", 0.3964, 0, 0.1946], ["Sb", "2n", 0.1015, 0.5, 0.8087], ["Te", "1a", 0, 0, 0], ["Te", "1e", 0.5, 0.5, 0], ["Te", "2m", 0.207, 0, 0.6467], ["Te", "2n", 0.2762, 0.5, 0.3593]], "relaxed_in": "r²SCAN+rVV10", "starting_structure": "an ordered model of a disordered alloy, made by putting other elements into a structure from the Materials Project or the Crystallography Open Database and relaxing it with the learned potential PET-OMat"}, "ground_state": {"method": "r²SCAN+rVV10", "program": "dft", "energy_above_hull_meV_per_atom": 0, "magnetic_order": "none"}, "notes_on_the_results": {"notes": ["No barrier is given for interstitial Te, since the learned potential PET-MAD lets the extra Te bond to another, as a neutral atom would and an ion wouldn't, so it may have missed the ion's own hops. So DFT had no sound path to calculate. The search ran in the learned potential PET-MAD, in a supercell of 60 atoms that repeats every 11.6 Å, with the crystal's lattice held. The interstitial and its saddles were then relaxed again in a cell of 240 atoms (19.9 Å), whose energies are given. The potential has no notion of charge. The interstitial can rest in several forms. Form A is a pair of Te atoms 2.74 Å apart that share one Te3 site. Form B, which is 0.01 eV higher, is a pair of Te atoms 2.71 Å apart that share one Te4 site. Form C, which is 0.05 eV higher, is a pair of Te atoms 2.71 Å apart that share one Te3 site. Form D, which is 0.09 eV higher, is a pair of Te atoms 2.71 Å apart that share one Te4 site. Energies are counted from the interstitial's lowest form. The interstitial's lowest hops are one from form B to form B, of 1.09 Å along b, with its saddle at 0.04 eV; one from form A to form C, in which 2 atoms move together, by 1.61 and 0.88 Å, at 0.08 eV; one from form B to form D, in which 2 atoms move together, by 0.91 and 0.79 Å, at 0.09 eV; one from form A to form B, in which 3 atoms move together, by 2.63, 1.30 and 1.27 Å, at 0.16 eV; one from form B to form C, in which 3 atoms move together, by 1.31, 1.30 and 1.21 Å, at 0.16 eV. Of 40 candidate hops, 16 were followed to a saddle, and 4 of those proved to be several hops in a row. As the potential relaxes them, without DFT, the hops that it followed to a saddle cross the crystal along b at 0.16 eV. That figure doesn't count as a value. Every barrier, place, length and energy here, but the perfect crystal's, comes from structures that the learned potential relaxed and DFT didn't. In the supercell the potential has 0.16 eV for the saddle that limits its own easiest path, and on the same structures, with no atom moved, a second potential, PET-OMat, has 0.18 eV."]}, "run_times": {"this_calculation": ["The learned potential PET-MAD, relaxations and nudged elastic bands for an interstitial's hops, then single points of the smaller cell in PET-OMat (61 atoms, at least 16 paths, minima and saddles relaxed again with 241 atoms): 20 min on 16 vCPUs (AMD EPYC)."]}}